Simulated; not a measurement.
{"material": "Ti₅Si₃ on 6H-SiC(0001)", "family": "contacts to silicon carbide", "design": {"semiconductor": "6H-SiC", "face": "(0001)", "contact": "Ti5Si3"}, "name": "Ti₅Si₃ on 6H-SiC(0001)", "semiconductor": "6H-SiC", "semiconductor_face": "(0001)", "contact": "Ti5Si3", "contact_structure": "Mn₅Si₃ type", "contact_space_group": "P6_3/mcm", "spin": "none, so any magnetic order is left out", "terminating_element": null, "segregated_element": null, "method": "Periodic cells of alternating semiconductor and contact, each with two interfaces and its own orientation of the contact, which takes the strain. The learned potential PET-MAD chose each cell's endings and arrangement. Our DFT code then relaxed all but the semiconductor's middle in r²SCAN (PAW, 480 eV). A barrier joins r²SCAN's Fermi level to the bulk's HSE06 band edges through the electrostatic potential in that middle, with spin–orbit coupling in the valence edge. It is the named face's, and the interface energy is the mean of that face's and the opposite one's. The interface energy is against the bulk semiconductor and the strained contact, whose strain energy is the learned potential's, at the chemical potentials given, which are in the middle of any range that is left free, and against the pure element for any added atoms. That with no reservoir has each cell at the potentials that favour it least, of those that the two crystals allow. A relaxation has settled once its forces are under 0.12 eV/Å and the next step promises under 0.03 eV, or once they are under 0.35 eV/Å and two steps have gained under 0.03 eV.", "check_against_measurements": {"summary": "This method failed its comparison with measurements on such contacts. Against 8 published barriers of cleanly laid or reacted contacts on bare 6H-SiC, it was 0.39 eV off (root mean square), and 0.18 eV too high on average. Seven more, on oxygen-covered 3C-SiC, were 0.71 eV too low. Over all 15, the difference between two contacts was 0.51 eV off, which is worse than the 0.41 eV of predicting none, and had the right sign in only 12 of 23 pairs that differ by 0.2 eV or more. Most compounds, and interface energies, are unchecked. The calculated gaps are 0.11 to 0.14 eV under the measured ones in Hara's thesis (Kyoto University). So these values are this method's, and aren't known to be a real contact's.", "properties": {}}, "notes": ["on this polar face the barrier is rough, as the potential's slope in the semiconductor's middle is followed in a straight line to the face", "every interface is clean and at 0 K; the search lets the outer 3 to 4 Å of each crystal mix, which for a reactive metal can take up most or all of the contact, as that may be only 11 Å thick", "the search is short and can miss the lowest arrangement, and the barriers have no image lowering or band bending", "the k-mesh is shifted to leave out the zone's centre, so states at a band's very edge aren't sampled; a negative barrier means that the Fermi level lies in the band, and its size is rough", "VASP supplied the band edges' small steps from the k-mesh to the true extrema, and the spin–orbit shift", "the search could add or remove outer atoms, so the element that meets the contact needn't be the one that usually ends this face"], "caution": "Some of these results are doubtful; see the notes after them.", "electron_barrier_eV": 0.95, "hole_barrier_eV": 1.96, "hse06_band_gap_eV": 2.91, "interface_energy_J_per_m2": 2.26, "interface_energy_with_no_reservoir_J_per_m2": 2.27, "values_are": "means over the cells", "cells_without_a_result": 0, "barrier_standard_error_eV": 0.27, "barrier_standard_error_is": "from the 0.27 eV by which such a contact's cells usually scatter", "chemical_potentials_against_the_elements_eV": {"Si": -0.36, "C": -0.36, "Ti": -1.09}, "cells": [{"contact_face": "(11-20)", "contact_strains_percent": [4.3, -4.6], "area_angstrom2": 65.6, "formula": "C73Si93Ti33", "electron_barrier_eV": 0.95, "hole_barrier_eV": 1.96, "interface_energy_J_per_m2": 2.26, "rough_electron_barrier_at_the_opposite_face_eV": 1.33, "k_mesh": [6, 2, 1], "largest_force_eV_per_angstrom": 0.111, "relaxation_settled": true, "thickest_mixed_layer_angstrom": 1.6, "contact_atoms": 52, "contact_atoms_over_3.6_angstrom_from_the_semiconductors": 26, "structure_from_the_learned_potential": {"lattice_angstrom": [[0.0, 5.329, 0.0], [-12.307, 0.0, 0.0], [4.636, -2.145, 35.754]], "species": ["Si", "Si", "Ti", "Ti", "Si", "Si", "Ti", "Ti", "Si", "C", "Ti", "Ti", "Ti", "Ti", "Si", "Ti", "Ti", "Ti", "C", "C", "C", "C", "C", "C", "C", "C", "Si", "Si", "Si", "Si", "Si", "Si", "Si", "Si", "C", "C", "C", "C", "C", "C", "C", "C", "Si", "Si", "Si", "Si", "Si", "Si", "Si", "Si", "C", "C", "C", "C", "C", "C", "C", "C", "Si", "Si", "Si", "Si", "Si", "Si", "Si", "Si", "C", "C", "C", "C", "C", "C", "C", "C", "Si", "Si", "Si", "Si", "Si", "Si", "Si", "Si", "C", "C", "C", "C", "C", "C", "C", "C", "Si", "Si", "Si", "Si", "Si", "Si", "Si", "Si", "C", "C", "C", "C", "C", "C", "C", "C", "Si", "Si", "Si", "Si", "Si", "Si", "Si", "Si", "C", "C", "C", "C", "C", "C", "C", "C", "Si", "Si", "Si", "Si", "Si", "Si", "Si", "Si", "C", "C", "C", "C", "C", "C", "C", "C", "Si", "Si", "Si", "Si", "Si", "Si", "Si", "Si", "C", "C", "C", "C", "C", "C", "C", "C", "Si", "Si", "Si", "Si", "Si", "Si", "Si", "Si", "Si", "Si", "Ti", "Ti", "Si", "Si", "Si", "Ti", "Ti", "Si", "Si", "Si", "Ti", "Ti", "Ti", "Ti", "Ti", "Ti", "Si", "Ti", "Ti", "Si", "Si", "Ti", "Ti", "Si", "Si", "Ti", "Ti", "Si", "Ti", "Ti", "Ti", "Ti", "Si", "Ti", "Ti"], "cartesian_positions_angstrom": [[-8.564, 5.081, -15.017], [-3.771, 5.074, -15.012], [-0.013, 2.392, -14.776], [-6.168, 5.118, -14.456], [-9.817, 2.324, -14.332], [-2.518, 2.327, -14.326], [-1.484, 5.119, -13.867], [-10.849, 5.12, -13.87], [-6.17, 2.492, -13.584], [-0.013, 1.208, -13.085], [-8.55, 3.688, -12.634], [-3.787, 3.686, -12.62], [-4.244, 0.983, -12.622], [-8.092, 0.987, -12.618], [-6.17, 4.363, -12.082], [-10.949, 2.462, -11.984], [-1.376, 2.459, -11.978], [-12.307, 5.317, -11.529], [-9.242, 3.509, -10.473], [-3.068, 3.509, -10.472], [-4.603, 0.878, -10.468], [-7.705, 0.878, -10.469], [-12.31, 3.516, -10.369], [-6.152, 3.615, -10.344], [-10.812, 0.902, -10.321], [-1.496, 0.901, -10.317], [-6.155, 1.772, -9.882], [-3.111, 1.756, -9.791], [-9.199, 1.758, -9.792], [-7.732, 4.464, -9.789], [-4.578, 4.464, -9.785], [-10.684, 4.415, -9.727], [-1.625, 4.414, -9.726], [-12.308, 1.809, -9.585], [-6.155, 1.783, -7.94], [-7.71, 4.443, -7.891], [-4.598, 4.443, -7.889], [-3.078, 1.774, -7.882], [-9.23, 1.774, -7.882], [-1.543, 4.432, -7.854], [-10.766, 4.433, -7.854], [-12.307, 1.782, -7.76], [-6.155, 0.009, -7.281], [-4.625, 2.663, -7.265], [-7.685, 2.664, -7.266], [-9.223, 0.006, -7.231], [-3.086, 0.006, -7.23], [-12.308, 5.312, -7.21], [-10.745, 2.662, -7.202], [-1.564, 2.662, -7.202], [-9.23, 0.002, -5.343], [-10.76, 2.664, -5.326], [-6.155, 5.332, -5.371], [-7.688, 2.665, -5.361], [-3.079, 5.331, -5.342], [-4.621, 2.664, -5.361], [-0.001, -0.01, -5.332], [-1.548, 2.664, -5.326], [-10.763, 4.441, -4.709], [-0.001, 1.775, -4.713], [-7.687, 4.441, -4.728], [-9.22, 1.777, -4.715], [-4.622, 4.44, -4.728], [-6.154, 1.775, -4.728], [-1.545, 4.44, -4.709], [-3.088, 1.777, -4.715], [-10.768, 4.441, -2.831], [0.0, 1.776, -2.831], [-7.692, 4.441, -2.831], [-9.23, 1.776, -2.831], [-4.615, 4.441, -2.831], [-6.153, 1.776, -2.831], [-1.538, 4.441, -2.831], [-3.077, 1.776, -2.831], [0.0, 3.553, -2.204], [-1.538, 0.888, -2.204], [-9.23, 3.553, -2.204], [-10.768, 0.888, -2.204], [-6.153, 3.553, -2.204], [-7.692, 0.888, -2.204], [-3.077, 3.553, -2.204], [-4.615, 0.888, -2.204], [0.0, 3.553, -0.317], [-1.538, 0.888, -0.317], [-9.23, 3.553, -0.317], [-10.768, 0.888, -0.317], [-6.153, 3.553, -0.317], [-7.692, 0.888, -0.317], [-3.077, 3.553, -0.317], [-4.615, 0.888, -0.317], [-9.23, 0.0, 0.314], [-10.768, 2.664, 0.314], [-6.153, 5.329, 0.314], [-7.692, 2.664, 0.314], [-3.077, 5.329, 0.314], [-4.615, 2.664, 0.314], [0.0, 0.0, 0.314], [-1.538, 2.664, 0.314], [-9.23, 0.0, 2.206], [-10.768, 2.664, 2.206], [-6.153, 5.329, 2.206], [-7.692, 2.664, 2.206], [-3.077, 5.329, 2.206], [-4.615, 2.664, 2.206], [0.0, 0.0, 2.206], [-1.538, 2.664, 2.206], [0.0, 3.553, 2.831], [-1.538, 0.888, 2.831], [-9.23, 3.553, 2.831], [-10.768, 0.888, 2.831], [-6.153, 3.553, 2.831], [-7.692, 0.888, 2.831], [-3.077, 3.553, 2.831], [-4.615, 0.888, 2.831], [-0.007, 3.552, 4.732], [-1.539, 0.886, 4.727], [-9.236, 3.555, 4.721], [-10.777, 0.89, 4.72], [-6.147, 3.555, 4.721], [-7.692, 0.893, 4.714], [-3.07, 3.552, 4.732], [-4.606, 0.89, 4.72], [-10.78, 4.446, 5.347], [-0.008, 1.774, 5.357], [-7.691, 4.444, 5.326], [-9.238, 1.774, 5.334], [-4.604, 4.446, 5.347], [-6.145, 1.773, 5.334], [-1.538, 4.446, 5.37], [-3.069, 1.774, 5.357], [-7.692, 4.436, 7.207], [-6.139, 1.765, 7.22], [-9.245, 1.765, 7.22], [-10.786, 4.451, 7.242], [-4.597, 4.451, 7.242], [-0.013, 1.778, 7.26], [-3.064, 1.778, 7.26], [-1.538, 4.46, 7.286], [-7.692, 2.652, 7.793], [-10.784, 2.675, 7.848], [-4.6, 2.675, 7.848], [-9.233, 5.307, 7.845], [-6.151, 5.306, 7.845], [-1.538, 2.685, 7.901], [-3.075, 0.016, 7.924], [-0.001, 0.016, 7.924], [-7.694, 2.62, 9.653], [-10.785, 2.682, 9.728], [-4.604, 2.682, 9.728], [-9.224, 5.275, 9.753], [-6.161, 5.274, 9.754], [-1.541, 2.716, 9.811], [-3.078, 0.029, 9.869], [-0.002, 0.028, 9.868], [-9.237, 1.748, 10.236], [-6.151, 1.748, 10.236], [-7.692, 4.358, 10.363], [-3.079, 1.851, 10.451], [-0.003, 1.851, 10.452], [-10.76, 4.42, 10.455], [-4.624, 4.42, 10.455], [-1.538, 4.463, 10.523], [-9.387, 1.819, 12.488], [-5.989, 1.818, 12.488], [-3.185, 0.218, 12.448], [-12.186, 0.219, 12.448], [-7.685, 3.834, 12.691], [-11.334, 3.043, 13.018], [-4.039, 3.042, 13.018], [-1.532, 2.861, 13.37], [-7.685, 0.762, 14.102], [-5.254, 0.181, 14.005], [-10.116, 0.179, 14.005], [-1.532, 0.257, 14.382], [-6.185, 3.146, 14.64], [-9.18, 3.146, 14.643], [-3.563, 4.251, 15.329], [-11.807, 4.252, 15.329], [-11.843, 1.594, 15.366], [-3.526, 1.595, 15.365], [-1.532, 2.943, 16.209], [-6.124, 0.242, 16.396], [-9.25, 0.245, 16.398], [-10.186, 2.909, 16.938], [-5.184, 2.909, 16.936], [-1.531, 0.276, 17.112], [-7.685, 2.824, 17.261], [-11.459, 0.231, 17.67], [-3.912, 0.234, 17.668], [-2.98, 2.909, 18.325], [-0.084, 2.904, 18.329], [-7.686, 0.244, 18.375], [-9.791, 4.238, 19.185], [-5.553, 1.573, 19.172], [-5.583, 4.239, 19.181], [-9.818, 1.571, 19.175], [-7.686, 2.858, 19.837], [-0.088, 0.256, 20.053], [-2.976, 0.264, 20.052]]}, "structure_relaxed_in_r2scan": {"lattice_angstrom": [[0.0, 5.329, 0.0], [-12.307, 0.0, 0.0], [4.629, -2.153, 35.771]], "species": ["Si", "Si", "Ti", "Ti", "Si", "Si", "Ti", "Ti", "Si", "C", "Ti", "Ti", "Ti", "Ti", "Si", "Ti", "Ti", "Ti", "C", "C", "C", "C", "C", "C", "C", "C", "Si", "Si", "Si", "Si", "Si", "Si", "Si", "Si", "C", "C", "C", "C", "C", "C", "C", "C", "Si", "Si", "Si", "Si", "Si", "Si", "Si", "Si", "C", "C", "C", "C", "C", "C", "C", "C", "Si", "Si", "Si", "Si", "Si", "Si", "Si", "Si", "C", "C", "C", "C", "C", "C", "C", "C", "Si", "Si", "Si", "Si", "Si", "Si", "Si", "Si", "C", "C", "C", "C", "C", "C", "C", "C", "Si", "Si", "Si", "Si", "Si", "Si", "Si", "Si", "C", "C", "C", "C", "C", "C", "C", "C", "Si", "Si", "Si", "Si", "Si", "Si", "Si", "Si", "C", "C", "C", "C", "C", "C", "C", "C", "Si", "Si", "Si", "Si", "Si", "Si", "Si", "Si", "C", "C", "C", "C", "C", "C", "C", "C", "Si", "Si", "Si", "Si", "Si", "Si", "Si", "Si", "C", "C", "C", "C", "C", "C", "C", "C", "Si", "Si", "Si", "Si", "Si", "Si", "Si", "Si", "Si", "Si", "Ti", "Ti", "Si", "Si", "Si", "Ti", "Ti", "Si", "Si", "Si", "Ti", "Ti", "Ti", "Ti", "Ti", "Ti", "Si", "Ti", "Ti", "Si", "Si", "Ti", "Ti", "Si", "Si", "Ti", "Ti", "Si", "Ti", "Ti", "Ti", "Ti", "Si", "Ti", "Ti"], "cartesian_positions_angstrom": [[-8.534, 5.112, -15.038], [-3.79, 5.106, -15.036], [-0.01, 2.378, -14.786], [-6.162, 5.168, -14.461], [-9.824, 2.311, -14.338], [-2.501, 2.318, -14.334], [-1.492, 5.137, -13.891], [-10.832, 5.133, -13.894], [-6.164, 2.502, -13.601], [-0.007, 1.177, -13.094], [-8.545, 3.688, -12.664], [-3.78, 3.688, -12.653], [-4.214, 0.99, -12.618], [-8.109, 0.988, -12.614], [-6.165, 4.356, -12.081], [-10.952, 2.422, -11.981], [-1.367, 2.422, -11.98], [-12.309, 5.305, -11.531], [-9.232, 3.518, -10.462], [-3.08, 3.518, -10.46], [-4.605, 0.887, -10.441], [-7.707, 0.887, -10.44], [-12.31, 3.508, -10.374], [-6.156, 3.621, -10.337], [-10.808, 0.891, -10.316], [-1.505, 0.89, -10.315], [-6.156, 1.78, -9.875], [-3.116, 1.769, -9.793], [-9.196, 1.769, -9.794], [-7.729, 4.465, -9.789], [-4.584, 4.466, -9.788], [-10.682, 4.415, -9.737], [-1.63, 4.415, -9.736], [-12.31, 1.787, -9.609], [-6.154, 1.785, -7.927], [-7.711, 4.441, -7.883], [-4.6, 4.443, -7.882], [-3.075, 1.773, -7.876], [-9.236, 1.774, -7.876], [-1.544, 4.428, -7.856], [-10.766, 4.428, -7.857], [-12.309, 1.78, -7.774], [-6.156, 0.009, -7.283], [-4.623, 2.664, -7.267], [-7.686, 2.662, -7.268], [-9.224, 0.005, -7.235], [-3.086, 0.005, -7.234], [-12.308, 5.31, -7.224], [-10.749, 2.66, -7.21], [-1.562, 2.66, -7.21], [-9.232, 0.003, -5.34], [-10.762, 2.666, -5.326], [-6.154, 5.333, -5.367], [-7.69, 2.665, -5.356], [-3.076, 5.332, -5.339], [-4.618, 2.666, -5.356], [-0.0, -0.007, -5.334], [-1.546, 2.666, -5.326], [-10.764, 4.442, -4.714], [-0.0, 1.776, -4.718], [-7.688, 4.442, -4.73], [-9.223, 1.778, -4.719], [-4.621, 4.442, -4.73], [-6.154, 1.777, -4.731], [-1.543, 4.442, -4.713], [-3.086, 1.778, -4.719], [-10.768, 4.441, -2.831], [0.0, 1.776, -2.831], [-7.692, 4.441, -2.831], [-9.23, 1.776, -2.831], [-4.615, 4.441, -2.831], [-6.153, 1.776, -2.831], [-1.538, 4.441, -2.831], [-3.077, 1.776, -2.831], [0.0, 3.553, -2.204], [-1.538, 0.888, -2.204], [-9.23, 3.553, -2.204], [-10.768, 0.888, -2.204], [-6.153, 3.553, -2.204], [-7.692, 0.888, -2.204], [-3.077, 3.553, -2.204], [-4.615, 0.888, -2.204], [0.0, 3.553, -0.317], [-1.538, 0.888, -0.317], [-9.23, 3.553, -0.317], [-10.768, 0.888, -0.317], [-6.153, 3.553, -0.317], [-7.692, 0.888, -0.317], [-3.077, 3.553, -0.317], [-4.615, 0.888, -0.317], [-9.23, 0.0, 0.314], [-10.768, 2.664, 0.314], [-6.153, 5.329, 0.314], [-7.692, 2.664, 0.314], [-3.077, 5.329, 0.314], [-4.615, 2.664, 0.314], [0.0, 0.0, 0.314], [-1.538, 2.664, 0.314], [-9.23, 0.0, 2.206], [-10.768, 2.664, 2.206], [-6.153, 5.329, 2.206], [-7.692, 2.664, 2.206], [-3.077, 5.329, 2.206], [-4.615, 2.664, 2.206], [0.0, 0.0, 2.206], [-1.538, 2.664, 2.206], [0.0, 3.553, 2.831], [-1.538, 0.888, 2.831], [-9.23, 3.553, 2.831], [-10.768, 0.888, 2.831], [-6.153, 3.553, 2.831], [-7.692, 0.888, 2.831], [-3.077, 3.553, 2.831], [-4.615, 0.888, 2.831], [-0.006, 3.552, 4.728], [-1.538, 0.887, 4.72], [-9.235, 3.552, 4.719], [-10.776, 0.889, 4.715], [-6.147, 3.553, 4.719], [-7.691, 0.889, 4.711], [-3.07, 3.552, 4.728], [-4.607, 0.889, 4.715], [-10.776, 4.446, 5.347], [-0.006, 1.773, 5.356], [-7.692, 4.442, 5.331], [-9.237, 1.77, 5.336], [-4.606, 4.446, 5.347], [-6.146, 1.771, 5.336], [-1.538, 4.448, 5.367], [-3.07, 1.773, 5.356], [-7.691, 4.432, 7.206], [-6.14, 1.76, 7.217], [-9.242, 1.761, 7.217], [-10.782, 4.448, 7.237], [-4.6, 4.45, 7.236], [-0.01, 1.776, 7.251], [-3.067, 1.776, 7.251], [-1.538, 4.459, 7.272], [-7.691, 2.648, 7.804], [-10.781, 2.672, 7.851], [-4.602, 2.674, 7.851], [-9.23, 5.304, 7.856], [-6.153, 5.303, 7.856], [-1.538, 2.685, 7.89], [-3.075, 0.011, 7.92], [0.0, 0.011, 7.92], [-7.691, 2.626, 9.658], [-10.783, 2.671, 9.723], [-4.6, 2.672, 9.722], [-9.222, 5.276, 9.762], [-6.16, 5.278, 9.761], [-1.538, 2.709, 9.782], [-3.077, 0.016, 9.856], [0.002, 0.016, 9.856], [-9.232, 1.749, 10.255], [-6.15, 1.75, 10.255], [-7.691, 4.36, 10.388], [-3.066, 1.838, 10.44], [-0.011, 1.838, 10.441], [-10.758, 4.413, 10.454], [-4.624, 4.414, 10.455], [-1.537, 4.448, 10.519], [-9.445, 1.818, 12.498], [-5.931, 1.818, 12.497], [-3.182, 0.252, 12.434], [-12.194, 0.252, 12.435], [-7.687, 3.818, 12.714], [-11.354, 3.068, 13.047], [-4.02, 3.067, 13.044], [-1.533, 2.857, 13.43], [-7.688, 0.768, 14.101], [-5.262, 0.13, 13.977], [-10.112, 0.131, 13.978], [-1.534, 0.254, 14.384], [-6.202, 3.144, 14.673], [-9.172, 3.144, 14.674], [-3.566, 4.248, 15.348], [-11.809, 4.248, 15.349], [-11.827, 1.592, 15.338], [-3.547, 1.592, 15.337], [-1.534, 2.931, 16.21], [-6.133, 0.241, 16.388], [-9.242, 0.242, 16.389], [-10.174, 2.9, 16.948], [-5.201, 2.897, 16.946], [-1.534, 0.277, 17.093], [-7.687, 2.836, 17.304], [-11.465, 0.238, 17.679], [-3.909, 0.24, 17.678], [-2.992, 2.907, 18.313], [-0.076, 2.906, 18.314], [-7.687, 0.241, 18.384], [-9.792, 4.24, 19.189], [-5.562, 1.576, 19.19], [-5.583, 4.239, 19.185], [-9.811, 1.576, 19.19], [-7.687, 2.882, 19.861], [-0.073, 0.271, 20.064], [-2.992, 0.274, 20.062]]}}], "notes_on_the_results": {"notes": ["in its cell the two crystals have mixed, so the interface isn't abrupt: the barrier there is that of the mixed layer found, and not of the contact's own crystal and face, and the interface energy includes the heat of that reaction, as far as this thin cell and short search let it go"]}, "run_times": ["structure search with the learned potential PET-MAD (199 atoms): 1,085 s on 16 vCPUs (AMD EPYC).", "r²SCAN relaxation in our DFT code (199 atoms): 258 s on 16 vCPUs (AMD EPYC).", "r²SCAN single point in our DFT code (199 atoms): 735 s on 16 vCPUs (AMD EPYC)."]}